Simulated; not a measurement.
{"formula": "La2Pd4AlGe3", "space_group": "P-4m2", "property": "orbital make-up of the electronic states", "method": {"name": "r²SCAN, with Löwdin's projections of the states", "program": "our DFT code", "known_error": "In our tests on 61 crystals, our DFT code and VASP agreed within 0.05 eV on a centre and 1 point on a share nine times in ten, but another choice of orbitals often changes a share by 10 to 60% of itself, and typically moves a centre by 0.1 eV, or by 0.3 for an early metal's d and 0.7 for a metal's p."}, "notes": ["Our DFT code projects the states on free atoms' orbitals, made orthogonal by Löwdin's method, and our own script averages over energy, so counts and shares are approximate.", "A shell's centre is the mean energy of the middle 80% of its filled states, over all its element's atoms, and its marks are the means around their 10% and 90% points. Its count includes its share of the bonds, so a formally empty shell has one too.", "Energies are from the Fermi level, and states are counted down to −12 eV, or −17 for La 5d, Al 3p, Ge 4s and Ge 4p. A shell may have gaps between its marks, so its centre is a mean and needn't be a level. Weight in a distant band can pull a mark far out, and the centre too.", "Densities of states are of both spins, and are converged to about 5%, except beside narrow peaks and in dips. Those at the Fermi level are averaged over about 0.1 eV, so beside a steep edge they take in its tail.", "The rest of the states lies in shells that aren't named, such as most elements' outer s, or in no orbital, as between the atoms. Most metals' empty p shells aren't projected on, so their neighbours' counts and shares take in part of that weight.", "The d shell of La is wide enough to take in part of the neighbours' states, so its weight in the filled states and at the Fermi level can be too high.", "The f shell of La is empty in the free atom, so its count is mixed in from other states, and its weight in the filled states and at the Fermi level depends much on the projection."], "structure": {"cell": {"a": 4.343, "c": 10.303}, "sites": [["La", "2g", 0, 0.5, 0.2487], ["Pd", "1a", 0, 0, 0], ["Pd", "1b", 0.5, 0.5, 0], ["Pd", "2g", 0, 0.5, 0.6275], ["Al", "1c", 0.5, 0.5, 0.5], ["Ge", "1d", 0, 0, 0.5], ["Ge", "2g", 0, 0.5, 0.8711]], "relaxed_in": "r²SCAN", "starting_structure": "a calculated one from the Alexandria database"}, "values": {"filled_shells": {"La 5d": {"electrons_per_atom": 2.1, "centre_eV": -2.39, "lower_mark_eV": -7.2, "upper_mark_eV": -0.3}, "La 4f": {"electrons_per_atom": 0.2, "centre_eV": -1.98, "lower_mark_eV": -5.1, "upper_mark_eV": -0.2}, "Pd 4d": {"electrons_per_atom": 9.2, "centre_eV": -3.62, "lower_mark_eV": -5.0, "upper_mark_eV": -2.0}, "Al 3p": {"electrons_per_atom": 2.0, "centre_eV": -2.92, "lower_mark_eV": -7.6, "upper_mark_eV": -0.3}, "Ge 4s": {"electrons_per_atom": 1.4, "centre_eV": -8.89, "lower_mark_eV": -9.9, "upper_mark_eV": -3.3}, "Ge 4p": {"electrons_per_atom": 2.8, "centre_eV": -3.03, "lower_mark_eV": -5.3, "upper_mark_eV": -0.5}}, "states_at_the_fermi_level_per_eV_per_atom": 0.57, "mean_states_per_eV_per_atom_in_ranges_from_the_fermi_level": {"−1.5 to 0 eV": 0.56, "−0.3 to 0 eV": 0.54, "0 to 0.3 eV": 0.54, "0 to 1.5 eV": 0.41}, "shares_at_the_fermi_level_percent": {"La 5d": 30, "Ge 4p": 28, "Pd 4d": 21, "Al 3p": 10, "La 4f": 3, "Ge 4s": 1, "the rest": 6}, "states_at_the_fermi_level_per_eV_per_atom_of_its_element": {"La 5d": 0.85, "La 4f": 0.084, "Pd 4d": 0.31, "Al 3p": 0.57, "Ge 4s": 0.026, "Ge 4p": 0.54}}, "ground_state": {"method": "r²SCAN", "program": "our DFT code", "energy_above_hull_meV_per_atom": 31, "magnetic_order": "none"}, "notes_on_the_results": {"notes": ["Within 1.5 eV of the Fermi level the density of states, per eV and atom and averaged over about 0.1 eV, is highest (0.85) at −0.65 eV. It stays above half of that from −1.08 to +0.33 eV. Within 1.5 eV of the Fermi level it is lowest (0.30) at the upper end of that range."]}, "run_times": {"this_property": ["Our DFT code, r²SCAN single point with density of states (10 atoms, 256 k-points, 1,575-point k-mesh for the density of states): 32 s on 16 vCPUs (AMD EPYC)."]}}